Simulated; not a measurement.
{"conductor": "Ru (hcp)", "grain_boundary": "asymmetric 70° boundary (10 -6 -4 1)/(8 -6 -2 -9)", "guest": "Cl", "series": ["Cl at the asymmetric 70° boundary (10 -6 -4 1)/(8 -6 -2 -9) of Ru (hcp)", "7.94 guests per nm² at the asymmetric 70° boundary (10 -6 -4 1)/(8 -6 -2 -9) of Ru (hcp)"], "method_of_the_energies": "Plane-wave PAW DFT in our DFT code, at 0 K, without vibrations or spin–orbit coupling. The periodic cell has 252 atoms, and two boundaries about 18 Å apart, which an inversion makes alike. r²SCAN relaxed its atoms (to 0.015 eV/Å, on a coarser mesh, and without the program's test for saddles) and its third vector. The energies are single points on a mesh of 20 k-points in the whole zone, in a single layer along the normal, with a Gaussian smearing of 0.15 eV extrapolated to none, and with the search for lower electronic states on. Those in PBEsol and RPBE are on r²SCAN's structures, scaled evenly to each method's own bulk volume. The plane waves fade out smoothly around 540 eV in r²SCAN, 510 eV in PBEsol and 510 eV in RPBE. The segregation energy is the mean cost of moving a guest to the boundary from the perfect crystal, so a negative one favours the boundary. In the perfect crystal the guest has the lowest of 4 forms that r²SCAN relaxed, in holes that a learned potential proposed or in an atom's place, or from starts based on forms that our separate searches had found in other cells. That cell is fixed, and has 144 sites and 66 k-points. Any of the host's atoms that are gained or lost count at the bulk's energy. The clean boundary has the same cutoffs and k-points.", "method_of_the_resistance": "Landauer transmission at zero bias between two semi-infinite perfect crystals, from plane-wave PAW DFT in our DFT code, in r²SCAN, PBEsol and LAK (the meta-GGA of Lebeda, Aschebrock and Kümmel), all on one structure. The junction's potential comes from a slab of 351 atoms, with about 15 Å or more of each crystal, k-points that span 38 Å or more, a Gaussian smearing of 0.1 eV and no search for lower electronic states. Each crystal's potential comes from a bulk run of its own. The plane waves fade out smoothly around 540 eV in r²SCAN, 510 eV in PBEsol and 570 eV in LAK. The conductance per area, G, is averaged over the electrons' energies at 300 K, with the atoms at rest, and is summed over 52 inequivalent k-points in r²SCAN, on a fixed mesh of 10×10. With G₁ and G₂ the perfect crystals' ballistic conductances, the specific resistance is 1/G − (1/G₁ + 1/G₂)/2, a formula that takes the arriving electrons' directions to be randomised. 1 fΩ m² is 10⁻¹⁵ Ω m². The junction is one boundary of the periodic cell, cut midway to the next on each side, and not relaxed again. The program's second, refined self-consistent run was left out.", "structure_found_by": "The clean boundary is the lowest that r²SCAN relaxed after a search on learned potentials. Each of its repeats was given 8 guests. 2 independent searches, and one more from their best, made 3,425 trials on the learned NEP89 and PET-MAD-XS, many with annealing, that varied the guests' places and the host's atoms. The learned PET-MAD ranked the best, and another learned potential annealed the lowest again. r²SCAN relaxed 9 candidates, and this is the lowest that ended soundly, as the relaxation's mesh ranked them. No larger repeat was tried, and the search kept the boundary to a layer about 10 Å thick. The host could rebuild, so the added resistance includes any change of the host's own form, and the segregation energy any gain that the clean boundary's search had missed.", "tests": "For three lone O and C atoms at such boundaries in Ru and Cu, finer meshes at the boundary changed the segregation energy by at most 0.025 eV (2.5%). A finer sum over k-points, with 15 Å of each crystal in place of 11, changed the added resistance by at most 3% of itself. Thicker grains weren't tested with a guest. Without one, grains about 1.7 times as thick changed the resistance by 7% in MoSi2, by 4% in Cu and by under 2% in seven other conductors. On 15 ordered grain boundaries in 11 conductors, 25 Å of each crystal in the slab changed the resistance by at most 0.5%. As a second code, SIESTA with TBtrans repeated 21 of our smaller general boundaries and faults in PBEsol, on the same structures and by the same formula. Of those, 9 had guests, and all were drawn at random. Our DFT code's whole resistance differed from SIESTA's by a median 0.9%, and by at most 19%.", "lab_check": "We found no usable measurement of what a known amount of an impurity adds to a boundary's resistance. On elemental metals' clean boundaries this method missed its lab check, as in earlier studies, since real polycrystals resisted up to several times as much. These energies haven't been compared with measurements.", "geometry": {"chosen": "At random, from the boundaries with unlike planes on the two sides that fit a small periodic cell, are turned by over 15° and lie over 10° from a symmetric one. It stands for a general boundary, but isn't a draw from a real film's.", "lower grain": {"plane": "(10 -6 -4 1)", "along_x": "[0 -1 1 -2]"}, "upper grain": {"plane": "(8 -6 -2 -9)", "along_x": "[-2 -5 7 0]"}, "disorientation_deg": 70, "that_smallest_equivalent_rotation's_axis_from_the_boundary's_normal_deg": 36, "largest_strain_of_either_grain_in_the_plane_percent": 0.14, "r²SCAN_lattice_constants_A": [2.704, 2.704, 4.262]}, "doubts": ["Some of these results are doubtful; see the notes after them."], "guests_per_nm2": 7.94, "segregation_energy_eV": {"r²SCAN": -3.95, "PBEsol": -3.61, "RPBE": -3.72}, "resistance": {"r²SCAN": {"specific_resistance_fOhm_m2": 1.33, "conductance_per_fOhm_m2": 0.5098, "perfect_crystal's_ballistic_conductance_per_fOhm_m2": {"lower grain": 1.48, "upper grain": 1.69}, "percent_of_channels_reflected": {"lower grain": 65.6, "upper grain": 69.8}, "percent_that_must_reflect_for_want_of_a_channel_at_the_same_wavevector_of_this_cell": {"lower grain": 0.0, "upper grain": 12.0}, "change_in_the_resistance_on_every_other_k_point_percent": 1.1}, "PBEsol": {"specific_resistance_fOhm_m2": 1.3, "conductance_per_fOhm_m2": 0.5158, "perfect_crystal's_ballistic_conductance_per_fOhm_m2": {"lower grain": 1.48, "upper grain": 1.68}, "percent_of_channels_reflected": {"lower grain": 65.0, "upper grain": 69.3}, "percent_that_must_reflect_for_want_of_a_channel_at_the_same_wavevector_of_this_cell": {"lower grain": 0.0, "upper grain": 13.0}, "change_in_the_resistance_on_every_other_k_point_percent": 1.0}, "LAK": {"specific_resistance_fOhm_m2": 1.37, "conductance_per_fOhm_m2": 0.5004, "perfect_crystal's_ballistic_conductance_per_fOhm_m2": {"lower grain": 1.48, "upper grain": 1.69}, "percent_of_channels_reflected": {"lower grain": 66.3, "upper grain": 70.3}, "percent_that_must_reflect_for_want_of_a_channel_at_the_same_wavevector_of_this_cell": {"lower grain": 0.0, "upper grain": 12.0}, "change_in_the_resistance_on_every_other_k_point_percent": 1.0}}, "its_range_across_methods_as_percent_of_their_mean": 4.8, "resistivity_that_one_such_boundary_across_a_line_every_10_nm_would_add_uOhm_cm": {"r²SCAN": 13.3, "PBEsol": 13.0, "LAK": 13.7}, "the_clean_boundary": {"r²SCAN_energy_J_m2": 2.21, "specific_resistance_fOhm_m2": {"r²SCAN": 0.76, "PBEsol": 0.763, "LAK": 0.765}}, "added_resistance": {"fOhm_m2": {"r²SCAN": 0.568, "PBEsol": 0.539, "LAK": 0.6}, "as_percent_of_the_clean": {"r²SCAN": 74.8, "PBEsol": 70.7, "LAK": 78.5}, "agreement": "Every method has the resistance rise.", "fOhm_m2_on_every_other_k_point": {"r²SCAN": 0.581, "PBEsol": 0.552, "LAK": 0.61}}, "the_boundary": {"about": "In r²SCAN, against the perfect crystal with as many atoms. An atom is disturbed if its dozen or so nearest neighbours lie, as a root mean square, over 0.26 Å from their places on either side. Those counts, the distances and the holes are of the host's atoms alone. A guest's neighbours reach to 1.25 times its shortest bond to another element, allowing for the atoms' sizes.", "guests": [{"height_over_the_boundary's_plane_A": -1.2, "neighbours_A": [["Ru", 2.37], ["Ru", 2.38], ["Ru", 2.46]], "Voronoi_volume_A3": 20.8, "Bader_charge_e": -0.44}, {"height_over_the_boundary's_plane_A": -0.1, "neighbours_A": [["Ru", 2.38], ["Ru", 2.4]], "Voronoi_volume_A3": 21.9, "Bader_charge_e": -0.49}, {"height_over_the_boundary's_plane_A": 0.2, "neighbours_A": [["Ru", 2.34], ["Ru", 2.34], ["Ru", 2.49]], "Voronoi_volume_A3": 20.0, "Bader_charge_e": -0.46}, {"height_over_the_boundary's_plane_A": 1.7, "neighbours_A": [["Ru", 2.35], ["Ru", 2.38], ["Ru", 2.41]], "Voronoi_volume_A3": 19.3, "Bader_charge_e": -0.44}, {"height_over_the_boundary's_plane_A": -0.1, "neighbours_A": [["Ru", 2.32], ["Ru", 2.39]], "Voronoi_volume_A3": 21.1, "Bader_charge_e": -0.49}, {"height_over_the_boundary's_plane_A": 0.7, "neighbours_A": [["Ru", 2.39], ["Ru", 2.42], ["Ru", 2.56]], "Voronoi_volume_A3": 19.9, "Bader_charge_e": -0.5}, {"height_over_the_boundary's_plane_A": 1.4, "neighbours_A": [["Ru", 2.37], ["Ru", 2.4], ["Ru", 2.4]], "Voronoi_volume_A3": 19.3, "Bader_charge_e": -0.45}, {"height_over_the_boundary's_plane_A": -1.5, "neighbours_A": [["Ru", 2.38], ["Ru", 2.49], ["Ru", 2.51], ["Ru", 2.83]], "Voronoi_volume_A3": 21.2, "Bader_charge_e": -0.47}], "the_guest_in_the_bulk": {"sort": "in an atom's place", "neighbours_A": [["Ru", 2.31], ["Ru", 2.31], ["Ru", 2.31], ["Ru", 2.82], ["Ru", 2.82], ["Ru", 2.82], ["Ru", 2.82], ["Ru", 2.82], ["Ru", 2.83]], "Voronoi_volume_A3": 14.2, "Bader_charge_e": -0.49}, "with_the_guests": {"repeat's_area_A2": 100.7, "excess_volume_A3_per_A2": 2.04, "disturbed_atoms_per_nm2": 38.7, "thickness_of_their_layer_A": 8.9, "change_in_pairs_within_3.24_A_per_nm2": {"Ru–Ru": -43.7}, "shortest_distances_A": {"Ru–Ru": {"here": 2.39, "in_the_bulk": 2.64}}, "roomiest_hole's_distance_to_its_atoms_A": {"here": 4.24, "in_the_bulk": 1.89}}, "clean": {"repeat's_area_A2": 100.7, "excess_volume_A3_per_A2": 0.29, "disturbed_atoms_per_nm2": 38.7, "thickness_of_their_layer_A": 6.9, "change_in_pairs_within_3.24_A_per_nm2": {"Ru–Ru": -16.9}, "shortest_distances_A": {"Ru–Ru": {"here": 2.39, "in_the_bulk": 2.64}}, "roomiest_hole's_distance_to_its_atoms_A": {"here": 2.11, "in_the_bulk": 1.89}}}, "structure": {"repeat_in_the_plane_A": [[9.7382, 0.0, 0.0], [4.1066, 10.3436, 0.0]], "lower_crystal": {"fills_the_heights_below_A": -0.134, "vectors_A": [[-9.7382, 0.0, 0.0], [-4.1066, -10.3436, 0.0], [-3.7427, -2.0334, 0.2681]], "atoms_A": [["Ru", 10.287, 10.174, 0.022], ["Ru", 8.791, 8.656, 1.586]]}, "atoms_between_A": [["Ru", 3.561, 0.171, -0.015], ["Ru", 10.284, 10.173, 0.015], ["Ru", 3.923, 8.483, 0.238], ["Ru", 6.548, 8.143, 0.289], ["Ru", 9.912, 6.457, 0.539], ["Ru", 2.8, 6.105, 0.584], ["Ru", 6.171, 4.411, 0.775], ["Ru", 8.796, 4.069, 0.802], ["Ru", 2.436, 2.387, 1.056], ["Ru", 5.045, 2.042, 1.1], ["Ru", 8.431, 0.35, 1.311], ["Ru", 1.316, 0.008, 1.368], ["Ru", 8.778, 8.663, 1.604], ["Ru", 11.413, 8.329, 1.636], ["Ru", 5.048, 6.634, 1.871], ["Ru", 7.664, 6.284, 1.916], ["Ru", 11.034, 4.58, 2.119], ["Ru", 3.926, 4.261, 2.177], ["Ru", 7.299, 2.558, 2.369], ["Ru", 9.922, 2.212, 2.413], ["Ru", 6.213, 0.17, 2.69], ["Ru", 3.568, 0.492, 2.703], ["Ru", 3.92, 8.84, 2.95], ["Ru", 6.539, 8.491, 2.991], ["Ru", 9.928, 6.785, 3.177], ["Ru", 2.781, 6.471, 3.192], ["Ru", 6.174, 4.772, 3.475], ["Ru", 8.798, 4.419, 3.489], ["Ru", 2.425, 2.712, 3.75], ["Ru", 5.074, 2.404, 3.759], ["Ru", 8.455, 0.697, 4.029], ["Ru", 1.313, 0.368, 4.055], ["Ru", 11.434, 8.677, 4.248], ["Ru", 8.775, 8.98, 4.255], ["Ru", 5.062, 7.011, 4.514], ["Ru", 7.634, 6.605, 4.559], ["Ru", 11.034, 4.907, 4.721], ["Ru", 3.953, 4.617, 4.81], ["Ru", 7.288, 2.876, 5.078], ["Ru", 9.895, 2.591, 5.119], ["Ru", 6.174, 0.56, 5.329], ["Ru", 3.518, 0.918, 5.375], ["Ru", 3.959, 9.264, 5.533], ["Ru", 6.526, 8.838, 5.638], ["Ru", 8.676, 4.739, 6.018], ["Ru", 6.188, 5.093, 6.149], ["Cl", 10.21, 8.61, 6.286], ["Ru", 5.048, 2.75, 6.353], ["Ru", 2.419, 3.13, 6.455], ["Cl", 2.667, 5.578, 6.548], ["Ru", 1.304, 0.844, 6.734], ["Ru", 8.436, 1.054, 6.847], ["Ru", 9.773, 3.087, 7.661], ["Cl", 7.485, 8.245, 7.662], ["Cl", 3.976, 8.266, 7.693], ["Ru", 5.88, 0.612, 7.85], ["Ru", 7.074, 3.013, 7.875], ["Cl", 9.625, 5.551, 7.995], ["Ru", 3.284, 0.185, 8.349], ["Cl", 5.797, 5.757, 8.411], ["Ru", 4.316, 2.519, 8.614], ["Ru", 4.654, 10.203, 8.929], ["Ru", 1.812, 2.144, 9.076], ["Cl", 10.679, 7.869, 9.208], ["Ru", 11.838, 9.951, 9.453], ["Cl", 2.771, 5.61, 9.478], ["Ru", 8.849, 1.846, 9.659], ["Ru", 8.532, 4.385, 9.698], ["Ru", 9.24, 9.57, 10.004], ["Ru", 5.931, 4.082, 10.148], ["Ru", 6.263, 1.512, 10.219], ["Ru", 6.607, 9.112, 10.47], ["Ru", 6.982, 6.501, 10.555], ["Ru", 3.232, 3.676, 10.729], ["Ru", 3.608, 1.104, 10.781], ["Ru", 4.016, 8.744, 11.073], ["Ru", 4.397, 6.113, 11.14], ["Ru", 10.33, 3.344, 11.261], ["Ru", 1.015, 0.743, 11.305], ["Ru", 11.105, 8.392, 11.516], ["Ru", 11.49, 5.736, 11.663], ["Ru", 7.739, 3.001, 11.767], ["Ru", 8.131, 0.389, 11.859], ["Ru", 8.492, 7.997, 12.068], ["Ru", 8.859, 5.393, 12.094], ["Ru", 5.109, 2.668, 12.277], ["Ru", 5.5, 0.031, 12.389], ["Ru", 6.245, 5.05, 12.618], ["Ru", 5.86, 7.641, 12.623], ["Ru", 2.509, 2.283, 12.849], ["Ru", 6.988, 10.002, 12.894], ["Ru", 3.24, 7.282, 13.157], ["Ru", 3.617, 4.671, 13.186], ["Ru", 9.638, 1.924, 13.388], ["Ru", 4.356, 9.629, 13.444], ["Ru", 10.346, 6.892, 13.665], ["Ru", 10.749, 4.298, 13.707], ["Ru", 7.007, 1.537, 13.963], ["Ru", 11.475, 9.26, 13.991], ["Ru", 7.737, 6.532, 14.214], ["Ru", 8.121, 3.924, 14.235], ["Ru", 4.377, 1.177, 14.483], ["Ru", 8.861, 8.897, 14.515], ["Ru", 5.121, 6.157, 14.758], ["Ru", 5.502, 3.538, 14.774], ["Ru", 1.755, 0.798, 15.015], ["Ru", 6.242, 8.524, 15.058], ["Ru", 2.498, 5.793, 15.293], ["Ru", 2.874, 3.178, 15.329], ["Ru", 8.865, 0.437, 15.546], ["Ru", 3.619, 8.162, 15.595], ["Ru", 9.618, 5.424, 15.814], ["Ru", 9.989, 2.805, 15.861], ["Ru", 6.246, 0.073, 16.074], ["Ru", 10.73, 7.793, 16.124], ["Ru", 6.995, 5.052, 16.347], ["Ru", 7.373, 2.449, 16.398], ["Ru", 7.737, 10.045, 16.619], ["Ru", 8.116, 7.426, 16.661], ["Ru", 4.373, 4.688, 16.879], ["Ru", 4.745, 2.078, 16.927], ["Ru", 5.116, 9.679, 17.154], ["Ru", 5.494, 7.059, 17.205], ["Ru", 1.749, 4.319, 17.421], ["Ru", 2.129, 1.704, 17.46], ["Ru", 12.232, 9.304, 17.695], ["Ru", 2.87, 6.693, 17.74]], "upper_crystal": {"fills_the_heights_above_A": 17.846, "vectors_A": [[-9.7382, 0.0, 0.0], [-4.1066, -10.3436, 0.0], [0.7426, 4.988, 0.2679]], "atoms_A": [["Ru", 2.492, 9.308, 17.69], ["Ru", 2.87, 6.692, 17.734]]}}, "notes_on_the_results": {"doubts": ["The host has changed its form, which the added resistance includes. With the guests taken out again, r²SCAN relaxes it to 13.99 eV a repeat above the clean form, where it has 1.17 fΩ m² against the clean form's 0.76.", "Fewer than two of the independent searches ended on a form that r²SCAN puts within 0.03 J/m² of this one, so a lower one may well exist.", "Moments lower the cell with its guests by 0.01 eV in r²SCAN (with up to 0.5 μB). Not every method gains by them, so they may be a functional's error. The energy takes that state, unrelaxed, but the structure and the resistance are those of the higher state without spin."]}, "run_times": ["search for the boundary's low forms, on the learned potentials NEP89, PET-MAD-XS and PET-MAD, 3 runs: 3,670 to 3,759 s each on 32 vCPUs (AMD EPYC).", "anneals by molecular dynamics, and relaxations with a learned potential, and not DFT (252 atoms): 876 s on one shared H100.", "r²SCAN relaxation of a form of the boundary, in our DFT code, 9 runs (252 to 258 atoms): 25 to 45 s each on one H100.", "r²SCAN single points of the grains' perfect crystals, in our DFT code, 2 runs (2 atoms): 10 to 12 s each on one H200.", "r²SCAN relaxation of the clean boundary, in our DFT code (236 atoms): 16 s on one H200.", "relaxations of the guest in the perfect crystal's holes, on the learned potential PET-MAD (145 atoms): 93 s on 32 vCPUs (Intel Xeon).", "r²SCAN relaxation of the guest in the perfect crystal, in our DFT code, 3 runs (144 to 145 atoms): 14 to 17 s each on one H200.", "r²SCAN relaxation of the guest in the perfect crystal, in our DFT code (144 atoms): 13 s on one H100.", "r²SCAN single point of the perfect supercell, in our DFT code (144 atoms): 56 s on 16 vCPUs (AMD EPYC).", "r²SCAN single point of the guest in the perfect crystal, in our DFT code (144 atoms): 91 s on one H100.", "r²SCAN single point of the perfect supercell, in our DFT code (144 atoms): 72 s on one H200.", "r²SCAN single point of the guest in the perfect crystal, in our DFT code (144 atoms): 95 s on one H200.", "PBEsol relaxation of the bulk, in our DFT code (2 atoms): 8 s on 16 vCPUs (AMD EPYC).", "PBEsol single point of the guest in the perfect crystal, in our DFT code (144 atoms): 54 s on one H100.", "PBEsol single point of the perfect supercell, in our DFT code (144 atoms): 40 s on one H200.", "RPBE relaxation of the bulk, in our DFT code (2 atoms): 9 s on 16 vCPUs (AMD EPYC).", "RPBE single point of the guest in the perfect crystal, in our DFT code (144 atoms): 57 s on one H100.", "RPBE single point of the perfect supercell, in our DFT code (144 atoms): 44 s on one H200.", "r²SCAN single point of the bicrystal with its guests, in our DFT code (252 atoms): 239 s on one H100.", "PBEsol single point of the bicrystal with its guests, in our DFT code (252 atoms): 62 s on one H100.", "PBEsol single points of the grains' perfect crystals, in our DFT code (2 atoms): 13 s on one H200.", "RPBE single point of the bicrystal with its guests, in our DFT code (252 atoms): 72 s on one H100.", "RPBE single points of the grains' perfect crystals, in our DFT code (2 atoms): 9 s on one H200.", "r²SCAN single point of the bicrystal, in our DFT code (236 atoms): 90 s on one H200.", "PBEsol single point of the bicrystal, in our DFT code (236 atoms): 50 s on one H200.", "RPBE single point of the bicrystal, in our DFT code (236 atoms): 46 s on one H200.", "r²SCAN transmission in our DFT code, 2 runs (343 to 351 atoms): 354 to 368 s each on one H100.", "PBEsol transmission in our DFT code (351 atoms): 348 s on one H100.", "LAK transmission in our DFT code (351 atoms): 399 s on one H100.", "r²SCAN transmission in our DFT code (343 atoms): 297 s on one H200.", "PBEsol transmission in our DFT code (343 atoms): 279 s on one H200.", "LAK transmission in our DFT code (343 atoms): 324 s on one H200.", "r²SCAN relaxation of the boundary with its guests taken out again, in our DFT code (236 atoms): 30 s on one H100."]}